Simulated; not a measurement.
{"formula": "Li4SrN2", "space_group": "I4_1/amd", "property": "dielectric response", "method": {"name": "r²SCAN perturbation theory, at 0 K", "program": "dft", "known_error": "In our tests against measurements, in r²SCAN, electronic permittivities of main-group and closed-shell compounds were typically 4% too high (65 crystals), and static ones under 20 were 4% off (85, mostly measured at room temperature)."}, "notes": ["In our tests on crystals that have gaps under 1.5 eV and no Pb or Bi, the electronic permittivity was up to 40% off.", "The indices and the reflectance, at normal incidence, hold well below the gap and above the vibrations, and the polarisability is by Clausius and Mossotti's relation. A single permittivity is a mean over directions, and the single index and the reflectance follow from the mean electronic permittivity. The principal indices are listed lowest first, and the birefringence is their spread.", "Tensors have x along a and y in the plane of a and b, and a Born tensor is that of the atom at its site's listed position, with a row for each direction of the field. An element's sites are numbered in the structure's order.", "The listed frequencies are harmonic, at Γ and transverse, with each degenerate set given once. Stability away from Γ wasn't calculated.", "The remaining notes are on the crystal's structure and ground state.", "The gap in r²SCAN is typically 20 to 30% too narrow, by our tests."], "caution": "Some of these results are doubtful; see the notes after them.", "values": {"static_permittivity": 11.8, "electronic_permittivity": 5.58, "ionic_permittivity": 6.19, "refractive_index": 2.36, "principal_refractive_indices": [2.321, 2.321, 2.445], "birefringence": 0.124, "reflectance_below_the_gap": 0.164, "electronic_polarisability_Å3_per_formula_unit": 14.0, "static_permittivity_tensor": [[10.1, 0, 0], [0, 10.1, 0], [0, 0, 15.0]], "electronic_permittivity_tensor": [[5.39, 0, 0], [0, 5.39, 0], [0, 0, 5.98]], "born_charges_e": [{"site": "Li1", "mean": 0.9, "tensor": [[0.8, 0, 0], [0, 1.01, 0], [0, 0, 0.89]]}, {"site": "Li2", "mean": 0.78, "tensor": [[0.91, 0, 0], [0, 0.44, 0], [0, 0, 1.0]]}, {"site": "Sr", "mean": 1.89, "tensor": [[1.79, 0, 0], [0, 1.79, 0], [0, 0, 2.1]]}, {"site": "N", "mean": -2.63, "tensor": [[-2.18, 0, 0], [0, -2.76, 0], [0, 0, -2.95]]}], "infrared_active_frequencies_cm-1": [96, 169, 255, 328, 346, 363, 456, 487, 722], "permittivity_that_each_adds": [0.21, 0.43, 1.66, 0.93, 1.74, 0.34, 0.19, 0.41, 0.26], "other_optical_frequencies_cm-1": [71, 140, 170, 219, 262, 292, 301, 306, 367, 389, 446, 454, 517, 518, 577, 588, 719], "highest_polar_longitudinal_frequency_cm-1": 754}, "structure": {"origin_choice": 2, "cell": {"a": 3.797, "c": 26.859}, "sites": [["Li", "8e", 0, 0.25, 0.3029], ["Li", "8e", 0, 0.25, 0.7711], ["Sr", "4a", 0, 0.75, 0.125], ["N", "8e", 0, 0.25, 0.0567]], "relaxed_in": "r²SCAN", "starting_structure": "a calculated one from the Materials Project"}, "ground_state": {"method": "r²SCAN", "program": "dft", "energy_above_hull_meV_per_atom": 0, "magnetic_order": "none"}, "notes_on_the_results": {"notes": ["The k-mesh may be coarse for the vibrations. It wasn't refined further, since a small error in their forces would change the static permittivity by under 4%.", "Of the 6.19 that the ions add to the mean permittivity, 1.74 comes from the vibration at 346 cm⁻¹ (kinetic energy 54% Li and 46% N), 1.66 from that at 255 cm⁻¹ (59% N and 34% Sr) and 0.93 from that at 328 cm⁻¹ (85% Li and 13% N). The lowest vibration that adds 0.1 or more is at 96 cm⁻¹ (51% Li and 44% N), and adds 0.21. The polar vibrations' mean frequency, weighted by what each adds and taken over inverse squares, is 259 cm⁻¹.", "The lowest optical vibration's kinetic energy is 88% Sr, and the highest one's 71% Li and 29% N.", "The structure's symmetry forbids piezoelectricity."]}, "run_times": {"this_property": ["r²SCAN DFPT Γ-point phonons, permittivity and Born charges with their ground state (14 atoms, 81 k-points, further k-points of its own for the field's response): 2.4 min on 4 vCPUs (AMD EPYC)."]}}